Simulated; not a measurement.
{"formula": "FeZrF6", "space_group": "Immm", "property": "surface energy and band edges", "of": {"face": "(1 1 0)", "termination": "half a plane of F, with FeZrF4 at 2.02 Å beneath it as cut"}, "method": {"name": "r²SCAN+U (U = 2.5 eV on Fe) on a slab", "program": "dft"}, "notes": ["The cut leaves half of one plane on each side, and a face that ends in a whole plane can have very different values.", "The cut breaks 6.0 Fe–F (2.05 Å) bonds per nm², for the two new faces together.", "In the slab, the orbitals that have a U started from the crystal's own filling. The free atoms were slightly shaken. The outer ions' other fillings weren't searched, and one may lie lower.", "The slab is bare and stoichiometric. A learned potential (PET-OMat) chose its cut and starting positions, from which r²SCAN+U relaxed it.", "The remaining notes are on the crystal's structure and ground state.", "In our tests on five chlorides and bromides, the gap in r²SCAN with a U was up to 1.5 eV too narrow. We have tested no fluoride, whose gap may be several eV too narrow.", "r²SCAN+U can choose the wrong magnetic order, or give one to a crystal that really has none.", "With a U, an order of the d orbitals can distort a crystal far more than it really does."], "caution": "Some of these results are doubtful; see the notes after them.", "values": {"surface_energy_J_per_m2": null, "ionisation_energy_eV": null, "electron_affinity_eV": null}, "structure": {"cell": {"a": 5.681, "b": 5.828, "c": 8.191}, "sites": [["Fe", "2a", 0, 0, 0], ["Zr", "2c", 0.5, 0.5, 0], ["F", "4i", 0, 0, 0.255], ["F", "8n", 0.2492, 0.2553, 0]], "relaxed_in": "r²SCAN+U (U = 2.5 eV on Fe)", "starting_structure": "a calculated one from the Materials Project", "slab": {"atoms": 48, "thickness_A": 12.2, "surface_cell": {"a": 5.77, "b": 11.55, "gamma": 90.4}}}, "ground_state": {"method": "r²SCAN+U", "program": "dft", "energy_above_hull_meV_per_atom": 22, "magnetic_order": "antiferromagnetic"}, "notes_on_the_results": {"notes": ["The slab, or the cell that it's set against, may not have kept the crystal's state of spins and orbitals. So its figures are unreliable, and none is given as a value.", "The remaining notes are on the crystal's structure and ground state.", "The crystal's relaxation began in space group Fm-3m with 8 atoms in the primitive cell, and didn't keep that symmetry."], "on_the_method": {"known_error": "None applies, since it gives no value."}}, "run_times": {"this_property": ["The learned potential PET-OMat, first guess at the structure, which DFT may not use (16 atoms): 11 s on 4 vCPUs (AMD EPYC).", "The learned potential PET-OMat, screening and relaxations of candidate slabs, 3 runs (at most 96 atoms): from 1.7 min (1 face) to 12 min (12 faces) on 16 vCPUs, summing to 16 min.", "r²SCAN+U relaxation in a fixed cell, 6 runs (spin-polarised): from 32 s (16 atoms, 48 k-points, 8 steps) to 9.5 min (48 atoms, 6 k-points, cell with vacuum, 15 steps) on 16 vCPUs, summing to 31 min.", "r²SCAN+U single point, 2 runs (16 atoms, 48 k-points, spin-polarised): 37 to 42 s each on 4 vCPUs (Intel Xeon).", "r²SCAN+U single point, 4 runs (spin-polarised): from 22 s (16 atoms, 54 k-points) to 99 s (64 atoms, 6 k-points, cell with vacuum) on 16 vCPUs, summing to 3.8 min.", "r²SCAN+U single point with band energies, 2 runs (16 atoms, bands at 1 k-point, spin-polarised): 20 s (30 k-points) and 20 s (24 k-points) on 4 vCPUs (Intel Xeon).", "HSE06 single point (16 atoms, 24 k-points, spin-polarised): 42 s on 16 vCPUs (Intel Xeon).", "Together these used 14 vCPU-hours.", "These runs were for 3 cuts of its faces together."]}}